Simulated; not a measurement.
{"formula": "Tb4N2Se3", "space_group": "C2/m", "property": "effective masses", "method": {"name": "r²SCAN without spin–orbit coupling or phonons, as the bare bands' conductivity masses, averaged over each edge's carriers at 300 K", "program": "Our DFT code and BoltzTraP2 26.3.1", "known_error": "We have no test with 4f electrons in the core, and in our tests against HSE06 with spin–orbit coupling, r²SCAN's mean masses were 8% off for the electrons of 12 semiconductors and 13% off for the holes of nine, which were mostly too light."}, "notes": ["A carrier's mass is the harmonic mean over directions.", "The distance to the next band is the least at one k-point, among the states within 0.1 eV of the edge.", "Real 4f levels, which are left out, can lie within the gap, and then take the place of a band edge.", "Coordinates of k are in the reciprocal axes of the conventional cell.", "The remaining notes are on the crystal's structure and ground state.", "Tb is calculated as trivalent, with its 4f electrons held in the core, so their moment and levels are left out. Its PAW file is pslibrary's, regenerated with an added f projector that was set by agreement with VASP.", "The gap in r²SCAN is typically 20 to 30% too narrow, by our tests."], "caution": "The crystal's structure or ground state is in some doubt; see the notes after the results.", "values": {"electron_mass_mₑ": 0.88, "electron_masses_by_direction_mₑ": {"along b": 0.39, "at 18° from a": 1.8, "at 18° from the normal to the ab plane": 3.9}, "electron_density_of_states_mass_mₑ": 1.8, "effective_density_of_conduction_states_at_300_K_per_cm3": 5.9e+19, "conduction_bottom_at": "near k = (0.7, 0, 0.15)", "distance_to_the_next_conduction_band_eV": 1.03, "hole_mass_mₑ": 0.76, "hole_masses_by_direction_mₑ": {"at 7° from the normal to the ab plane": 0.35, "along b": 1.2, "at 7° from a": 3.2}, "hole_density_of_states_mass_mₑ": 1.0, "effective_density_of_valence_states_at_300_K_per_cm3": 2.7e+19, "valence_top_at": "zone-boundary point k = (1, 0, −0.5)", "distance_to_the_next_valence_band_eV": 0.55}, "structure": {"cell": {"a": 13.35, "b": 3.936, "c": 10.29, "beta": 129.61}, "sites": [["Tb", "4i", 0.2433, 0, 0.3596], ["Tb", "4i", 0.4422, 0, 0.1516], ["N", "4i", 0.352, 0, 0.6378], ["Se", "2a", 0, 0, 0], ["Se", "4i", 0.166, 0, 0.7721]], "relaxed_in": "r²SCAN", "starting_structure": "a measured one from the Crystallography Open Database"}, "ground_state": {"method": "r²SCAN", "program": "our DFT code", "energy_above_hull_meV_per_atom": 0, "magnetic_order_without_4f_moments": "none"}, "notes_on_the_results": {"notes": ["The remaining notes are on the crystal's structure and ground state.", "Learned potentials relaxed some other structures of this formula and put them higher, and DFT didn't calculate them, so one may still be lower."]}, "run_times": {"this_property": ["Our DFT code, r²SCAN single point with band energies, 2 runs (9 atoms, 48 k-points): 6 s (bands at 1 k-point) and 12 s (bands at 88 k-points) on 4 vCPUs (AMD EPYC).", "Our DFT code, r²SCAN single point with band energies, 4 runs (9 atoms, 48 k-points): from 9 s (bands at 320 k-points) to 12 s (bands at 259 k-points) on 16 vCPUs (AMD EPYC), summing to 41 s.", "BoltzTraP2, band interpolation and Boltzmann transport (9 atoms, 3 bands, 588 irreducible k-points): 6 s on 4 vCPUs (Intel Xeon).", "Together these used 13 vCPU-minutes."]}}